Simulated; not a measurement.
{"formula": "NaAlSi", "space_group": "P4/nmm", "property": "phonon-limited electrical resistivity", "method": {"name": "Harmonic phonons and their coupling to the electrons by linear response in r²SCAN, without spin–orbit coupling, and then the Boltzmann equation, whose result our own script scales to the converged plasma energy", "program": "dft", "known_error": "In our tests it gave 0.35 to 1.6 times the measured resistivities of 37 compounds, and typically 0.85 times."}, "notes": ["The mesh of phonons stands for a supercell 12 Å wide. The electrons' smearing of 0.4 eV, with which the phonons were calculated, can hide a weak charge-density wave. For the sums over the Fermi surface, the phonons and their coupling were interpolated onto a much denser mesh.", "The resistivity that is given without an axis is the inverse of the conductivity's mean over directions, the mean free path is a mean too, and the plasma energy a root mean square.", "In our tests on 20 superconductors, λ in r²SCAN was typically 1.5 times the value inferred from experiment."], "caution": "Some of these results are doubtful; see the notes after them.", "structure": {"origin_choice": 2, "cell": {"a": 4.107, "c": 7.325}, "sites": [["Na", "2c", 0.25, 0.25, 0.3628], ["Al", "2a", 0.75, 0.25, 0], ["Si", "2c", 0.25, 0.25, 0.7918]], "relaxed_in": "r²SCAN", "starting_structure": "a measured one from the Crystallography Open Database"}, "values": {"resistivity_300K_microohm_cm": 140, "resistivity_by_axis_300K_microohm_cm": {"a": 96, "c": 3400}, "resistivity_rise_300K_percent_per_K": 0.38, "resistivity_77K_microohm_cm": 18, "resistivity_of_8nm_wire_along_best_of_three_axes_300K_microohm_cm": 130, "current_weighted_mean_free_path_300K_nm": 7.8, "drude_lifetime_300K_fs": 13, "electronic_thermal_conductivity_by_wiedemann_franz_300K_W_per_m_K": 5.1, "plasma_energy_eV": 1.6, "plasma_energy_by_axis_eV": {"a": 2.0, "c": 0.33}, "root_mean_square_fermi_speed_1e6_m_per_s": 0.38, "states_of_both_spins_at_fermi_level_per_eV_per_atom": 0.14, "electron_phonon_coupling_lambda": 0.31, "transport_electron_phonon_coupling": 0.42, "phonon_energy_below_which_half_of_the_transport_coupling_lies_meV": 22, "phonon_energy_below_which_half_of_the_resistivity_at_77K_lies_meV": 16}, "measured": ["Measured: resistivity 1660 μΩ cm (tetragonal anti-PbFCl type, in the basal plane, 300 K, electrical transport).", "Measured: resistivity 900 μΩ cm (anti-PbFCl type, tetragonal, single crystal, in the basal plane, 300 K, four-terminal resistivity).", "Measured: resistivity 19700 μΩ cm (tetragonal anti-PbFCl type, along c, 300 K, electrical transport)."], "ground_state": {"method": "r²SCAN", "program": "dft", "energy_above_hull_meV_per_atom": 0, "magnetic_order": "none"}, "notes_on_the_results": {"notes": ["The ground state is a semimetal, whose bands overlap by under 0.5 eV, so the values depend strongly on where the functional puts the bands' edges. Two such crystals that we compared with measurements got only about a third of their measured resistivities.", "The density of states is averaged over much less than 0.1 eV, and a mean over that range differs from it.", "In μΩ cm, the resistivity is 1207 times the transport coupling, λ_tr, over the square of the plasma energy in eV, times 0.93 for how fully 300 K excites the phonons, and times 0.79 for the rest: the current favours the states that scatter least, and the bands change within kT of the Fermi level. The rise with temperature and the value at 77 K are by Ziman's formula, which at 77 K lay 10 to 80% above the full Boltzmann equation in our tests.", "The wire is a square one along a, the best of three directions at right angles, whose walls scatter every electron diffusely. Wires in other directions may differ: in our two tests on cubic metals, they gave up to 7% more in NiAl, and about twice as much in ReO₃.", "The mean free path isn't scaled to the converged plasma energy, and its convergence with the mesh for the Fermi surface wasn't checked. With an eighth of the points on the mesh for the Fermi surface, the resistivity comes out 6% lower, and changes by up to 7% along single directions, and the wire's differs by 5%. That is usually mostly the coarser mesh's own error, and no error bar. The full mesh's density of states is within 3% of the converged one. There were 2 runs, in which the phonons' mesh, the k-points and the Fermi surface's mesh stood for supercells of the following widths. At 11, 33 and 88 Å, the softest phonons depended much on their interpolation, and λ was 0.31. The run at 12, 37 and 99 Å gave this result. At q = (0.5, 0, 0.5) and q = (0.5, 0.5, 0.5) in the reciprocal axes of the cell that is given, where a distortion would double the primitive cell, the phonons are merely interpolated, so an instability there could be missed.", "The remaining notes are on the crystal's structure and ground state.", "The ground state's bands, in r²SCAN, touch or overlap only slightly, and that functional can close a real gap."]}, "run_times": {"this_property": ["r²SCAN single point, 2 runs (6 atoms): 4 s (64 k-points) and 6 s (720 k-points) on 4 vCPUs (AMD EPYC).", "r²SCAN relaxation (6 atoms, 294 k-points, 2 steps): 11 s on 4 vCPUs (Intel Xeon).", "r²SCAN DFPT electron–phonon coupling with its ground state, Boltzmann resistivity and Eliashberg equations, 2 runs (6 atoms): 11 min (486 k-points, 18-point q-mesh, 9,216-point fine k- and q-mesh) and 61 min (216 k-points, 8-point q-mesh, 4,096-point fine k- and q-mesh) on 16 vCPUs (AMD EPYC).", "Together these used 19 vCPU-hours."]}}